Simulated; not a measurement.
{"series": "Reduction of Sb(V) with 1 × fluoride, at a net charge of q, to Sb(III), with a proton for each electron", "what_changes": "the net charge q, by protons", "about": "These values are gathered from the members' own records, and the series may have further members that aren't given here. A pair of members is compared in the methods that have both. The methods disagree on it if two put it in opposite orders, each by more than any stated margin, and it's otherwise too close to tell if one is within that margin. Signs are counted likewise. A percentage is null where the mean size is within the margin. Agreement between methods doesn't show that they're right.", "quantities": [{"quantity": "standard potential against the hydrogen electrode, in V, with no outer waters", "methods_and_checks": ["Single points in def2-TZVPD and SMD water, with any CCSD(T) in a local approximation (DLPNO) and near its basis limit, on B3LYP-D4's structures and vibrations of the lowest forms that a learned potential proposed, at 25 °C. Each species' form was chosen by ωB97M-V, allowing for outer waters, and so needn't be its lowest without them, or in another method. Against 76 potentials that were measured, or follow from measured constants, ωB97M-V's values with no outer waters were 0.47 V off on average (83% of their mean size), with a mean error of +0.43. The other methods' average misses were: PBE0-D3(BJ) 0.36, r²SCAN-D4 0.27, LC-ωPBE-D3(BJ) 0.44, CCSD(T) 0.29 (on 12). Between like-charged cases that differ only in the ion or the ligand, the 104 changes were off by 29% of their measured mean size, and 99% of the 83 of 0.2 V or more had the right sign. Within one oxidation state, the 46 changes were off by 18% of their measured mean size, and 100% of the 35 of 0.2 V or more had the right sign. The check of ωB97M-V, whose marks were 0.3 V, 50% and 85%, was missed."], "members": [{"member": "q = −1", "note": "[SbF(OH)₅]⁻ + 2 H⁺ + 2 e⁻ ⇌ [SbF(OH)₃]⁻ + 2 H₂O.", "ωB97M-V": 0.46, "PBE0-D3(BJ)": 0.49, "r²SCAN-D4": 0.34, "LC-ωPBE-D3(BJ)": 0.39, "CCSD(T)": 0.4}, {"member": "q = −2", "note": "[SbOF(OH)₄]²⁻ + 2 H⁺ + 2 e⁻ ⇌ [SbF(OH)₄]²⁻ + H₂O.", "ωB97M-V": 0.34, "PBE0-D3(BJ)": 0.37, "r²SCAN-D4": 0.24, "LC-ωPBE-D3(BJ)": 0.25, "CCSD(T)": 0.23}], "agreement": {"margin": 0.05, "all methods": {"on_each_member's_sign": {"agree": 2, "disagree": 0}, "on_each_pair's_order": {"agree": 1, "disagree": 0}}, "PBE0-D3(BJ) against ωB97M-V": {"on_each_member's_sign": {"agree": 2, "disagree": 0}, "on_each_pair's_order": {"agree": 1, "disagree": 0}, "mean_difference": 0.03, "mean_absolute_difference_as_percent_of_the_mean_size": 7.5, "mean_absolute_difference_in_changes_between_members_as_percent_of_their_mean_size": 0.0}, "r²SCAN-D4 against ωB97M-V": {"on_each_member's_sign": {"agree": 2, "disagree": 0}, "on_each_pair's_order": {"agree": 1, "disagree": 0}, "mean_difference": -0.11, "mean_absolute_difference_as_percent_of_the_mean_size": 27.5, "mean_absolute_difference_in_changes_between_members_as_percent_of_their_mean_size": 16.7}, "LC-ωPBE-D3(BJ) against ωB97M-V": {"on_each_member's_sign": {"agree": 2, "disagree": 0}, "on_each_pair's_order": {"agree": 1, "disagree": 0}, "mean_difference": -0.08, "mean_absolute_difference_as_percent_of_the_mean_size": 20.0, "mean_absolute_difference_in_changes_between_members_as_percent_of_their_mean_size": 16.7}, "CCSD(T) against ωB97M-V": {"on_each_member's_sign": {"agree": 2, "disagree": 0}, "on_each_pair's_order": {"agree": 1, "disagree": 0}, "mean_difference": -0.085, "mean_absolute_difference_as_percent_of_the_mean_size": 21.2, "mean_absolute_difference_in_changes_between_members_as_percent_of_their_mean_size": 41.7}}}]}